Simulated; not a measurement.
{"formula": "La3Fe2Ga9", "space_group": "Immm", "property": "Bader charges", "method": {"name": "r²SCAN, with Bader's analysis of the density", "program": "our DFT code", "known_error": "In our tests on over 100 crystals, our DFT code's and VASP's mean charges of an element differed by 0.01 e in the median, and by about 0.3 e at most, in perchlorates, where our DFT code's match a calculation with all the electrons."}, "notes": ["Sites are numbered by element in the order of the structure's list, and are given only where an element's atoms differ by 0.05 e or more.", "A Bader charge is not an oxidation state: in a salt it's usually smaller, and in an alloy it also counts how the atoms share the space.", "Our own script averages the atoms' charges, and gives any maximum of the density on a bond between two like atoms of a non-metal or metalloid to those atoms.", "Electrons between the atoms, as in an electride, count as an atom's unless the density has a maximum there.", "The remaining notes are on the crystal's structure and ground state.", "r²SCAN puts the magnetic metals Cr, Fe and Co too low in energy beside many of their compounds, so one that has been made can seem unstable, most of all where that element is among its competing phases.", "r²SCAN can give a metal moments that are too large, or that the real one lacks, and can choose the wrong order."], "values": {"mean_charges_e": {"La": 1.36, "Fe": -0.06, "Ga": -0.44}, "charges_of_unlike_sites_e": {"Ga1": -0.4, "Ga2": -0.4, "Ga3": -0.49}, "mean_basin_volumes_Å3": {"La": 22.1, "Fe": 15.7, "Ga": 19.6}}, "structure": {"cell": {"a": 4.341, "b": 9.881, "c": 12.767}, "sites": [["La", "2a", 0, 0, 0], ["La", "4i", 0, 0, 0.3109], ["Fe", "4h", 0, 0.2113, 0.5], ["Ga", "2d", 0.5, 0, 0.5], ["Ga", "8l", 0, 0.2808, 0.1271], ["Ga", "8l", 0, 0.3605, 0.3412]], "relaxed_in": "r²SCAN", "starting_structure": "a guess, made by putting other elements into a known structure and scaling its cell"}, "ground_state": {"method": "r²SCAN", "program": "our DFT code", "energy_above_hull_meV_per_atom": 111, "magnetic_order": "antiferromagnetic"}, "run_times": {"this_property": ["Our DFT code, r²SCAN single point with Bader charges (28 atoms, 175 k-points, spin-polarised): 73 s on 16 vCPUs (AMD EPYC)."]}}